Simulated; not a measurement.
{"property": "how strain changes a hop's barrier", "host": "silicon", "formula": "Si", "defect": "Te on a site of Si paired with a vacancy of Si", "symbol": "Te_Si–v_Si", "method": "Plane-wave PAW DFT, in a supercell of 256 sites with one k-point away from Γ, Gaussian smearing of 0.01 eV and no symmetry, at 0 K and without vibrations, dispersion or spin–orbit coupling. The starts are the lowest form and the highest saddle of the lowest path for long-range travel that a search with elastic bands had found in r²SCAN, without strain and with an older build. That path keeps the vacancy within 4.6 Å of the guest. r²SCAN relaxed the atoms to 0.005 eV/Å without strain, and to 0.01 at each strain of the series. The saddle, to twice those forces, came from a minimum-mode search that tested its curvature and order once but not its ends, and was mostly followed by relaxations across that mode and our own Newton steps along it. HSE06 and PBEsol each moved the atoms again, without strain. Each method has its own lattice and elastic constants, and its cutoff's middle is 450 eV in r²SCAN, 390 eV in HSE06 and 390 eV in PBEsol. Each relaxed cell was searched for lower electronic states, with an open shell's net spin held. A strained one starts from the unstrained structure and magnetic order, so another form may come lower under strain. Dipoles come from the stress less the perfect supercell's, averaged over the defect's own symmetry.", "known_error": "This kind missed its check against measurements. The main methods missed five measured migration volumes, all small, by 93% of their mean size on average. Only one was in a host with a gap, germanium, where r²SCAN has the right sign but over twice the size. No saddle's anisotropy was checked. A migration volume can depend on the supercell's size, mostly in oxides and Ge. In r²SCAN a larger supercell changed 13 of 77 migration volumes by over 10% and 0.5 Å³, with a median of 19% among those. Ten of them were among the 32 in oxides, and two among the five in Ge.", "definitions": "Strain and stress are positive in tension. The conventional cell's a lies along x and its b in the plane of x and y, and tensors are listed as xx, yy, zz, yz, xz and xy. The elastic dipole is minus the formation energy's slope in the strain, with the atoms' chemical potentials fixed. The relaxation volume is that energy's slope in the pressure, where 1 Å³ is 6.24 meV/GPa. It's the crystal's change of volume at a fixed number of sites. An atom's listed neighbours are only its nearest, and may leave out bonds that are over about a tenth longer. So these volumes and the series leave out the new site that a vacancy's atom may take elsewhere, which its formation volume and enthalpy would include. The barrier is the saddle's energy over the lowest form's, which needn't lie beside it, and leaves out the defect's formation. The migration dipole is the saddle's less the mean over the lowest form's orientations, and a positive migration volume means that pressure raises the barrier. Under biaxial strain the crystal is a film on the named plane with a free face, and under uniaxial stress a bar along the named direction with free sides, both by linear elasticity. Slopes are for the printed orientation under each equivalent plane or direction. The series takes at each sign the one that lowers the energy most, as if the defect could turn, and does so for the form and the saddle separately, so it gives the easiest copy of this hop, which needn't be enough for long-range travel. The barrier's slopes hold only while a strain splits the lowest form's orientations by less than kT.", "notes": ["By the search, a change of spin on the way could lower the barrier.", "This charge needn't be the stable one at a given Fermi level."], "host_crystal": {"space_group": "Fd-3m", "a_b_c_Å": {"r²SCAN": [5.444, 5.444, 5.444], "HSE06": [5.439, 5.439, 5.439], "PBEsol": [5.432, 5.432, 5.432]}, "volume_per_atom_Å3": {"r²SCAN": 20.17, "HSE06": 20.11, "PBEsol": 20.04}, "bulk_modulus_GPa": {"r²SCAN": 97, "HSE06": 98, "PBEsol": 94}, "elastic_constants_in_r²SCAN_GPa": {"C11": 168, "C12": 61, "C44": 81}, "band_gap_eV": {"r²SCAN": 0.77, "HSE06": 1.14, "PBEsol": 0.47}, "gap_under_pressure_meV_per_GPa": {"r²SCAN": -17.7, "HSE06": -17.8, "PBEsol": -18.8}}, "lowest_form": {"charge": 0, "net_spin_μB": 2, "structure_in_r²SCAN": {"point_group_within_0.04_Å": "3m", "in_words": "One Te has 3 Si at 2.61 Å, and lies 0.27 Å from a site of Si, which in the perfect crystal has 4 neighbours at a mean 2.36 Å. A site of Si, which in the perfect crystal has 4 neighbours at a mean 2.36 Å, is empty, with 1 Te at 2.09 Å and 3 Si at 2.18 to 2.19 Å from its middle. The largest moments, in μB, are 0.32 on Si, 0.32 on Si and 0.32 on Si.", "nearest_atoms_Å": ["Te 0.60 -0.60 -0.60", "Si -1.89 1.89 -0.61", "Si -1.89 -0.61 1.89", "Si 0.61 1.89 1.89", "Si 2.21 -2.21 0.67", "Si -0.67 -2.21 -2.21", "Si 2.21 0.67 -2.21"]}, "Bader_charges_and_volumes_in_r²SCAN": "Te -0.46 e and 33.2 Å³", "elastic_dipole_eV": {"r²SCAN": [-1.8, -1.8, -1.8, 1.8, -1.8, -1.8], "HSE06": [-2.5, -2.5, -2.5, 2.1, -2.1, -2.1], "PBEsol": [-5.2, -5.2, -5.2, 2.1, -2.1, -2.1]}, "relaxation_volume_Å3": {"r²SCAN": -2.9, "HSE06": -4.0, "PBEsol": -8.9}}, "saddle": {"charge": 0, "net_spin_μB": 2, "structure_in_r²SCAN": {"point_group_within_0.04_Å": "1", "in_words": "One Te has 4 Si at 2.60 to 2.74 Å, and lies on a site of Si, which in the perfect crystal has 4 neighbours at a mean 2.36 Å. A site of Si, which in the perfect crystal has 4 neighbours at a mean 2.36 Å, is empty, with 1 Si at 1.38 Å and 3 Si at 2.06 to 2.26 Å from its middle. The host's other largest moves are Si by 1.00 Å, Si by 0.58 Å and Si by 0.32 Å. The largest moments, in μB, are 0.36 on Si, 0.18 on Si, 0.14 on Si and 0.12 on Si.", "nearest_atoms_Å": ["Te -0.70 -0.67 -2.03", "Si 0.03 1.57 1.24", "Si 1.86 -0.46 0.74", "Si 1.84 2.02 3.20", "Si -0.63 -0.61 3.33", "Si -2.14 -2.20 -3.57", "Si 0.87 -2.15 -0.56", "Si 0.85 0.80 -3.53", "Si -1.93 1.00 -0.23"]}, "Bader_charges_and_volumes_in_r²SCAN": "Te -0.62 e and 32.8 Å³", "elastic_dipole_eV": {"r²SCAN": [-8.4, -6.9, -6.9, 4.8, -5.2, 2.3], "HSE06": [-9.2, -8.1, -7.6, 4.6, -5.5, 1.7], "PBEsol": [-11.6, -6.2, -11.8, 3.4, -1.7, 2.0]}, "relaxation_volume_Å3": {"r²SCAN": -12.2, "HSE06": -13.6, "PBEsol": -16.9}}, "hop": {"largest_moves_between_its_ends": "Si by (-1.3, -1.1, -1.0) Å and Si by (-1.1, 1.2, -1.0) Å", "barrier_eV": {"r²SCAN": 2.1, "HSE06": 2.11, "PBEsol": 1.6}, "migration_dipole_eV": {"r²SCAN": [-6.6, -5.2, -5.1, 4.8, -5.2, 2.3], "HSE06": [-6.7, -5.6, -5.2, 4.6, -5.5, 1.7], "PBEsol": [-6.4, -1.0, -6.6, 3.4, -1.7, 2.0]}, "migration_volume_Å3": {"r²SCAN": -9.3, "HSE06": -9.6, "PBEsol": -8.0}, "slopes_of_the_barrier": {"meV_per_%_of_biaxial_strain": {"(0 0 1)": {"r²SCAN": 80, "HSE06": 86, "PBEsol": 22}, "(0 1 0)": {"r²SCAN": 79, "HSE06": 77, "PBEsol": 122}, "(1 0 0)": {"r²SCAN": 54, "HSE06": 58, "PBEsol": 25}}, "meV_per_%_of_strain_under_uniaxial_stress": {"[1 1 0]": {"r²SCAN": 13, "HSE06": 21, "PBEsol": -11}, "[1 -1 0]": {"r²SCAN": 62, "HSE06": 58, "PBEsol": 31}, "[1 0 -1]": {"r²SCAN": -18, "HSE06": -22, "PBEsol": 39}, "[0 1 1]": {"r²SCAN": -26, "HSE06": -22, "PBEsol": -26}, "[1 0 1]": {"r²SCAN": 93, "HSE06": 94, "PBEsol": 75}, "[0 1 -1]": {"r²SCAN": 77, "HSE06": 76, "PBEsol": 48}}}, "classical_rates_with_an_assumed_prefactor_of_1e13_per_s": {"at_400_°C": {"log10_of_hops_per_s": {"r²SCAN": -2.8, "HSE06": -2.8, "PBEsol": 1.0}, "factor_at_1_GPa_of_pressure": {"r²SCAN": 2.7, "HSE06": 2.8, "PBEsol": 2.4}, "range_of_the_methods_in_decades": 3.8}, "at_1000_°C": {"log10_of_hops_per_s": {"r²SCAN": 4.7, "HSE06": 4.6, "PBEsol": 6.6}, "factor_at_1_GPa_of_pressure": {"r²SCAN": 1.7, "HSE06": 1.7, "PBEsol": 1.6}, "range_of_the_methods_in_decades": 2.0}}}, "agreement_of_the_methods": "Each of the defect's volumes and slopes has 3 methods. Of the 12 that aren't close to zero, they differ on the sign of 2 (the uniaxial slope for the barrier on [1 1 0] and the uniaxial slope for the barrier on [1 0 -1]), and their range is a median 43% of the largest size.", "series_in_r²SCAN": {"hydrostatic_pressure": {"volume_change_%": [-1.5, 0.0, 1.5], "pressure_GPa": [1.5, 0.0, -1.4], "lowest_form": {"change_in_formation_energy_meV": [-38, 0, 16], "mean_distance_from_Te_to_its_3_nearest_Si_Å": [2.597, 2.608, 2.619], "mean_distance_from_an_empty_site_of_Si_to_its_neighbours_Å": [2.115, 2.161, 2.207]}, "saddle": {"change_in_formation_energy_meV": [-122, 0, 99], "mean_distance_from_Te_to_its_4_nearest_Si_Å": [2.624, 2.643, 2.664], "mean_distance_from_an_empty_site_of_Si_to_its_neighbours_Å": [1.92, 1.955, 1.999]}, "barrier_eV": [2.021, 2.105, 2.188]}, "biaxial_strain_on_(0 0 1)_unless_another_is_named": {"strain_%": [-2.0, -1.0, 0.0, 1.0, 2.0], "stress_GPa": [-3.91, -1.9, 0.0, 1.78, 3.46], "volume_change_per_unit_strain": 1.27, "lowest_form": {"change_in_formation_energy_meV": [-154, -48, 0, 0, -38], "mean_distance_from_Te_to_its_3_nearest_Si_Å": [2.597, 2.601, 2.608, 2.618, 2.628], "mean_distance_from_an_empty_site_of_Si_to_its_neighbours_Å": [2.095, 2.126, 2.161, 2.201, 2.242]}, "saddle": {"plane": ["(0 0 1)", "(0 0 1)", null, "(1 0 0)", "(1 0 0)"], "change_in_formation_energy_meV": [-369, -138, 0, 66, 105], "mean_distance_from_Te_to_its_4_nearest_Si_Å": [2.624, 2.627, 2.643, 2.668, 2.698], "mean_distance_from_an_empty_site_of_Si_to_its_neighbours_Å": [1.89, 1.921, 1.955, 1.986, 2.028]}, "barrier_eV": [1.89, 2.016, 2.105, 2.171, 2.248]}, "uniaxial_stress_along_[1 1 0]_unless_another_is_named": {"strain_%": [-1.0, 0.0, 1.0], "stress_GPa": [-1.76, 0.0, 1.69], "volume_change_per_unit_strain": 0.59, "lowest_form": {"direction": ["[1 1 0]", null, "[1 -1 0]"], "change_in_formation_energy_meV": [-42, 0, -15], "mean_distance_from_Te_to_its_3_nearest_Si_Å": [2.601, 2.608, 2.608], "mean_distance_from_an_empty_site_of_Si_to_its_neighbours_Å": [2.14, 2.161, 2.176]}, "saddle": {"direction": ["[1 0 1]", null, "[0 1 1]"], "change_in_formation_energy_meV": [-113, 0, -19], "mean_distance_from_Te_to_its_4_nearest_Si_Å": [2.645, 2.643, 2.65], "mean_distance_from_an_empty_site_of_Si_to_its_neighbours_Å": [1.969, 1.955, 1.951]}, "barrier_eV": [2.033, 2.105, 2.1]}}, "run_times": ["r²SCAN relaxation and search for lower states of the perfect supercell, in the DFT code (256 atoms): 158 s on 16 vCPUs (AMD EPYC).", "r²SCAN relaxation and search for lower states, in the DFT code (255 atoms): 955 s on 16 vCPUs (AMD EPYC).", "r²SCAN relaxations and searches for lower states under strain of the perfect supercell, in the DFT code, 7 runs (256 atoms): 170 to 336 s each on 16 vCPUs (AMD EPYC).", "r²SCAN relaxations and searches for lower states under strain, in the DFT code (255 atoms): 2,555 s on 16 vCPUs (AMD EPYC).", "r²SCAN saddle search and search for lower states, in the DFT code (255 atoms): 3,081 s on 16 vCPUs (AMD EPYC).", "r²SCAN saddle searches and searches for lower states under strain, in the DFT code (255 atoms): 13,823 s on 16 vCPUs (Intel Xeon).", "HSE06 relaxation and search for lower states of the perfect supercell, in the DFT code (256 atoms): 30 s on one H200.", "HSE06 relaxation and search for lower states, in the DFT code (255 atoms): 43 s on one H200.", "HSE06 saddle search and search for lower states, in the DFT code (255 atoms): 240 s on one H200.", "PBEsol relaxation and search for lower states of the perfect supercell, in the DFT code (256 atoms): 60 s on 16 vCPUs (AMD EPYC).", "PBEsol relaxation and search for lower states, in the DFT code (255 atoms): 265 s on 16 vCPUs (Intel Xeon).", "PBEsol saddle search and search for lower states, in the DFT code (255 atoms): 978 s on 16 vCPUs (AMD EPYC)."]}